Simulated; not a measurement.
{"formula": "V2TeSe3", "space_group": "P-6m2", "property": "Bader charges", "method": {"name": "r²SCAN+rVV10, with Bader's analysis of the density", "program": "our DFT code", "known_error": "In our tests on over 100 crystals, our DFT code's and VASP's mean charges of an element differed by 0.01 e in the median, and by about 0.3 e at most, in perchlorates, where our DFT code's match a calculation with all the electrons."}, "notes": ["Sites are numbered by element in the order of the structure's list, and are given only where an element's atoms differ by 0.05 e or more.", "A Bader charge is not an oxidation state: in a salt it's usually smaller, and in an alloy it also counts how the atoms share the space.", "Our own script averages the atoms' charges, and gives any maximum of the density on a bond between two like atoms of a non-metal or metalloid to those atoms.", "Electrons between the atoms, as in an electride, count as an atom's unless the density has a maximum there.", "The values leave out spin–orbit coupling.", "The remaining notes are on the crystal's structure and ground state.", "Without a U, r²SCAN+rVV10 can turn an insulating sulfide or selenide with moments into a metal, as r²SCAN did GaV₄S₈ in our tests, though most such metals had no gap in HSE06 either.", "r²SCAN+rVV10 can give a metal moments that are too large, or that the real one lacks, and can choose the wrong order."], "caution": "The crystal's structure or ground state is in some doubt; see the notes after the results.", "values": {"mean_charges_e": {"V": 1.3, "Te": -0.5, "Se": -0.7}, "charges_of_unlike_sites_e": {"V1": 1.38, "V2": 1.07, "V3": 1.38}, "mean_basin_volumes_Å3": {"V": 10.3, "Te": 30.3, "Se": 26.8}}, "structure": {"cell": {"a": 3.4, "c": 26.221}, "sites": [["V", "1a", 0, 0, 0], ["V", "1b", 0, 0, 0.5], ["V", "2h", "1/3", "2/3", 0.2424], ["Te", "2h", "1/3", "2/3", 0.4312], ["Se", "2g", 0, 0, 0.1827], ["Se", "2g", 0, 0, 0.3021], ["Se", "2h", "1/3", "2/3", 0.0597]], "relaxed_in": "r²SCAN+rVV10", "starting_structure": "a calculated one from the Alexandria database"}, "ground_state": {"method": "r²SCAN+rVV10", "program": "our DFT code", "energy_above_hull_meV_per_atom": 126, "magnetic_order": "ferrimagnetic", "kind_of_order_is_decided_in_this_method": false}, "notes_on_the_results": {"notes": ["The remaining notes are on the crystal's structure and ground state.", "Another structure of this formula, one from OQMD in space group Pm, lies 51 meV per atom below the crystal.", "The magnetic order is undecided, since the lowest states are too close to rank with confidence. Its opposed V moments are equal, as in an antiferromagnet, and it counts as ferrimagnetic only because no symmetry relates their sites."]}, "run_times": {"this_property": ["Our DFT code, r²SCAN+rVV10 single point with Bader charges (12 atoms, 450 k-points, spin-polarised): 1.8 min on 16 vCPUs (Intel Xeon)."]}}